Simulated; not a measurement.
{"formula": "Mg6PtBi2", "space_group": "P-62m", "property": "orbital make-up of the electronic states", "method": {"name": "r²SCAN, with Löwdin's projections of the states", "program": "our DFT code", "known_error": "In our tests on 61 crystals, our DFT code and VASP agreed within 0.05 eV on a centre and 1 point on a share nine times in ten, but another choice of orbitals often changes a share by 10 to 60% of itself, and typically moves a centre by 0.1 eV, or by 0.3 for an early metal's d and 0.7 for a metal's p."}, "notes": ["Our DFT code projects the states on free atoms' orbitals, made orthogonal by Löwdin's method, and our own script averages over energy, so counts and shares are approximate.", "A shell's centre is the mean energy of the middle 80% of its filled states, over all its element's atoms, and its marks are the means around their 10% and 90% points. Its count includes its share of the bonds, so a formally empty shell has one too.", "Energies are from the Fermi level, and states are counted down to −12 eV, or −17 for Bi 6s and Bi 6p. A shell may have gaps between its marks, so its centre is a mean and needn't be a level. Weight in a distant band can pull a mark far out, and the centre too.", "Densities of states are of both spins, and are converged to about 5%, except beside narrow peaks and in dips. Those at the Fermi level are averaged over about 0.1 eV, so beside a steep edge they take in its tail.", "These states are calculated without spin–orbit coupling, which would split Bi 6p and Pt 5d."], "caution": "Some of these results are doubtful; see the notes after them.", "values": {"filled_shells": {"Pt 5d": {"electrons_per_atom": 9.5, "centre_eV": -3.32, "lower_mark_eV": -4.1, "upper_mark_eV": -2.5}, "Bi 6s": {"electrons_per_atom": 1.9, "centre_eV": -11.07, "lower_mark_eV": -11.5, "upper_mark_eV": -7.5}, "Bi 6p": {"electrons_per_atom": 4.7, "centre_eV": -2.57, "lower_mark_eV": -4.6, "upper_mark_eV": -0.5}}, "states_at_the_fermi_level_per_eV_per_atom": 0.45, "mean_states_per_eV_per_atom_in_ranges_from_the_fermi_level": {"−1.5 to 0 eV": 0.42, "−0.3 to 0 eV": 0.52, "0 to 0.3 eV": 0.32, "0 to 1.5 eV": 0.2}, "shares_at_the_fermi_level_percent": {"Bi 6p": 42, "Pt 5d": 2, "Bi 6s": 1, "the rest": 55}, "states_at_the_fermi_level_per_eV_per_atom_of_its_element": {"Pt 5d": 0.087, "Bi 6s": 0.011, "Bi 6p": 0.85}}, "structure": {"cell": {"a": 7.61, "c": 4.12}, "sites": [["Mg", "3f", 0.3592, 0, 0], ["Mg", "3g", 0.7682, 0, 0.5], ["Pt", "1a", 0, 0, 0], ["Bi", "2d", "1/3", "2/3", 0.5]], "relaxed_in": "r²SCAN", "starting_structure": "a calculated one from the Alexandria database"}, "ground_state": {"method": "r²SCAN", "program": "our DFT code", "energy_above_hull_meV_per_atom": 21, "magnetic_order": "none"}, "notes_on_the_results": {"notes": ["Within 1.5 eV of the Fermi level the density of states, per eV and atom and averaged over about 0.1 eV, is highest (0.54) at −0.10 eV. Within 1.5 eV of the Fermi level it is lowest (0.077) at +0.70 eV.", "The rest of the states lies in shells that aren't named, such as most elements' outer s, or in no orbital, as between the atoms. At the Fermi level it is so large that the named shells are a poor description. Most metals' empty p shells aren't projected on, so their neighbours' counts and shares take in part of that weight."]}, "run_times": {"this_property": ["Our DFT code, r²SCAN single point with density of states (9 atoms, 324 k-points, 1,600-point k-mesh for the density of states): 18 s on 16 vCPUs (AMD EPYC)."]}}